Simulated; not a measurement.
{"formula": "Ba4Ti3O10", "space_group": "I4/mmm", "property": "large polarons", "method": {"name": "r²SCAN, by Fröhlich's model and Feynman's solution of it, from the band masses, the Born charges and the vibrations at Γ", "program": "dft", "known_error": "In our tests on six simple semiconductors and halides, the electrons' coupling lay within 20% of the value that follows from measurements in five (listed by Devreese, arXiv:cond-mat/0004497) and was half of it in CuCl (whose measured phonon we took from memory), and holes, edges of d or f bands and compounds of Pb, Bi or Po weren't tested."}, "notes": ["The remaining notes are on the crystal's structure and ground state.", "The gap in r²SCAN is typically 20 to 30% too narrow, by our tests."], "caution": "Some of these results are doubtful; see the notes after them.", "structure": {"cell": {"a": 4.002, "c": 29.332}, "sites": [["Ba", "4e", 0, 0, 0.2987], ["Ba", "4e", 0, 0, 0.4325], ["Ti", "2a", 0, 0, 0], ["Ti", "4e", 0, 0, 0.1373], ["O", "4c", 0, 0.5, 0], ["O", "4e", 0, 0, 0.0679], ["O", "4e", 0, 0, 0.2033], ["O", "8g", 0, 0.5, 0.1369]], "relaxed_in": "r²SCAN", "starting_structure": "a guess, made by putting other elements into another crystal's structure, and relaxing or resizing it with learned potentials"}, "values": {"electron_frohlich_coupling": null, "electron_polaron_binding_meV": null, "electron_polaron_mass_m_e": null, "hole_frohlich_coupling": null, "hole_polaron_binding_meV": null, "hole_polaron_mass_m_e": null, "mean_longitudinal_polar_phonon_meV": null}, "ground_state": {"method": "r²SCAN", "program": "dft", "energy_above_hull_meV_per_atom": 7, "magnetic_order": "none"}, "notes_on_the_results": {"notes": ["A vibration at Γ is imaginary, at 203i cm⁻¹, so the crystal would distort. That vibration's kinetic energy is 52% Ti and 48% O. The model can't be solved with that vibration. ε∞, which doesn't depend on the vibrations, is 5.36."]}, "run_times": {"this_property": ["r²SCAN DFPT Γ-point phonons, permittivity and Born charges with their ground state (17 atoms, 81 k-points, further k-points of its own for the field's response): 67 s on 16 vCPUs (AMD EPYC).", "r²SCAN single point with band energies, 5 runs (17 atoms, 49 k-points): from 9 s (bands at 6 k-points) to 17 s (bands at 49 k-points) on 4 vCPUs (AMD EPYC), summing to 66 s.", "Together these used 22 vCPU-minutes."]}}